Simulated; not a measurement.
{"formula": "Zr2PdGe2", "space_group": "C2/m", "property": "plasma frequency and Fermi velocity", "method": {"name": "r²SCAN", "program": "The DFT code and BoltzTraP2 26.3.1", "known_error": "In our tests on 28 metals, its plasma frequencies missed the measured ones by 13% in the median and were mostly too high, most of all in the magnets Fe and FeSn, at 1.7 and 2.6 times the measured."}, "notes": ["BoltzTraP2 interpolated the bands from 326 irreducible k-points. The sums over the Fermi surface are at 300 K, without spin–orbit coupling. The plasma frequency is Drude's, unscreened. All electrons are taken to have one mean free path λ, which isn't calculated. Correlations that make electrons heavier are left out."], "structure": {"cell": {"a": 10.39, "b": 4.029, "c": 9.698, "beta": 117.69}, "sites": [["Zr", "4i", 0.0077, 0, 0.1813], ["Zr", "4i", 0.1896, 0, 0.6015], ["Pd", "4i", 0.2856, 0, 0.1437], ["Ge", "4i", 0.3655, 0, 0.9292], ["Ge", "4i", 0.4696, 0, 0.6131]], "relaxed_in": "r²SCAN", "starting_structure": "a calculated one from the Alexandria database"}, "values": {"plasma_frequency_eV": 2.75, "rms_fermi_velocity_1e5_m_per_s": 3.25, "resistivity_times_mean_free_path_1e-16_ohm_m2": 23.3, "lowest_plasma_frequency_eV": 2.46, "highest_plasma_frequency_eV": 3.0, "resistivity_times_mean_free_path_along_best_axis_1e-16_ohm_m2": 21.6, "resistivity_times_mean_free_path_along_worst_axis_1e-16_ohm_m2": 26.9}, "ground_state": {"method": "r²SCAN", "program": "dft", "energy_above_hull_meV_per_atom": 59, "magnetic_order": "none"}, "notes_on_the_results": {"notes": ["The plasma frequency is 3.00 eV at 15° from a, 2.77 along b and 2.46 at 15° from the normal to the ab plane, with a root mean square of 2.75. On their own k-mesh, these sums have 0.49 states per eV and atom at the Fermi level.", "The resistivity times λ is 21.6 × 10⁻¹⁶ Ω m² at 4° from [10−1], 22.0 along b and 26.9 at 8° from [101], with a harmonic mean of 23.3."]}, "run_times": {"this_property": ["r²SCAN single point with band energies, 3 runs (10 atoms, 288 k-points): from 15 s (bands at 134 k-points) to 22 s (bands at 320 k-points) on 16 vCPUs (AMD EPYC), summing to 52 s.", "BoltzTraP2, band interpolation and Boltzmann transport, 2 runs (10 atoms, 5 bands): 4 s (134 irreducible k-points) and 4 s (326 irreducible k-points) on 4 vCPUs (AMD EPYC).", "Together these used 14 vCPU-minutes."]}}